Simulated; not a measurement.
{"formula": "Mg2Rh3Si", "space_group": "Cmmm", "property": "Bader charges", "method": {"name": "r²SCAN, with Bader's analysis of the density", "program": "our DFT code", "known_error": "In our tests on over 100 crystals, our DFT code's and VASP's mean charges of an element differed by 0.01 e in the median, and by about 0.3 e at most, in perchlorates, where our DFT code's match a calculation with all the electrons."}, "notes": ["Sites are numbered by element in the order of the structure's list, and are given only where an element's atoms differ by 0.05 e or more.", "A Bader charge is not an oxidation state: in a salt it's usually smaller, and in an alloy it also counts how the atoms share the space.", "Our own script averages the atoms' charges, and gives any maximum of the density on a bond between two like atoms of a non-metal or metalloid to those atoms.", "Electrons between the atoms, as in an electride, count as an atom's unless the density has a maximum there."], "values": {"mean_charges_e": {"Mg": 1.59, "Rh": -1.29, "Si": 0.68}, "charges_of_unlike_sites_e": {"Rh1": -1.45, "Rh2": -1.21}, "mean_basin_volumes_Å3": {"Mg": 5.0, "Rh": 20.6, "Si": 10.9}}, "structure": {"cell": {"a": 4.242, "b": 12.726, "c": 6.124}, "sites": [["Mg", "2a", 0, 0, 0], ["Mg", "2d", 0, 0, 0.5], ["Mg", "4i", 0, 0.3336, 0], ["Rh", "4l", 0, 0.5, 0.2643], ["Rh", "8n", 0, 0.1733, 0.2741], ["Si", "4j", 0, 0.3409, 0.5]], "relaxed_in": "r²SCAN", "starting_structure": "a calculated one from the Alexandria database"}, "ground_state": {"method": "r²SCAN", "program": "our DFT code", "energy_above_hull_meV_per_atom": 0, "magnetic_order": "none"}, "run_times": {"this_property": ["Our DFT code, r²SCAN single point with Bader charges (12 atoms, 540 k-points): 19 s on 4 vCPUs (AMD EPYC)."]}}